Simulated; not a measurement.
{"formula": "SrTiSi2O7", "space_group": "Cmcm", "property": "vacancy", "of": {"defect": "Si vacancy", "charge": 0}, "method": {"name": "r²SCAN supercell, relaxed in a fixed cell", "program": "dft", "known_error": "In 25 pure metals the vacancy's energy was 0.3 eV from the measured one on average and up to 1.1 eV off, and five vacancies other than O's in compounds with a gap were 0.2 to 1.1 eV too low; no alloy or metallic compound was checked, and of magnetic compounds only two oxides, whose O vacancies were 0.3 and 0.9 eV too high."}, "notes": ["Those differ slightly, which adds to the error of any difference between the runs, and can by itself fail a check.", "It is in a supercell of 88 atoms that repeats every 10.5 Å.", "In the compound the chemical potential of Si is at most its element's, and wherever it is lower, the vacancy costs less by as much.", "Only the neutral defect was calculated, though in a crystal with a gap a charged one may cost less.", "The remaining notes are on the crystal's structure and ground state.", "In a wide-gap oxide of Ti, V, Nb, Ta, Mo or W, the gap in r²SCAN is typically 0 to 15% below the measured edge of absorption, by our tests."], "caution": "Some of these results are doubtful; see the notes after them.", "values": {"formation_energy_with_its_atom_put_in_its_element_eV": 12.52, "the_same_with_no_atom_moved_eV": 16.06, "element_as": "Si (space group Fd-3m)", "change_of_net_moment_muB": 2.0}, "structure": {"cell": {"a": 5.352, "b": 14.462, "c": 7.083}, "sites": [["Sr", "4c", 0, 0.3011, 0.25], ["Ti", "4c", 0, 0.6085, 0.25], ["Si", "8f", 0, 0.1092, 0.5251], ["O", "4a", 0, 0, 0], ["O", "4c", 0, 0.4934, 0.25], ["O", "4c", 0, 0.8606, 0.25], ["O", "16h", 0.25, 0.154, 0.0622]], "relaxed_in": "r²SCAN", "starting_structure": "a calculated one from the Materials Project"}, "ground_state": {"method": "r²SCAN", "program": "dft", "energy_above_hull_meV_per_atom": 13, "magnetic_order": "none"}, "notes_on_the_results": {"notes": ["Relaxing moves the nearest atoms: 4 O by between 0.63 Å inwards and 0.39 Å outwards. That counts only the distance from the site, and the whole move is up to 1.71 Å. The distances that shorten by 0.4 Å or more, to under 3.6 Å, are 1 O–Ti from 3.57 to 2.00 Å, 1 O–O from 2.68 to 1.22 Å, 1 Si–Ti from 4.43 to 3.39 Å, 1 O–Sr from 4.63 to 3.29 Å, 1 O–Ti from 3.65 to 3.05 Å, 1 O–Ti from 4.28 to 3.11 Å and 16 more, which may include new bonds. Further out, 1 Si and 2 O move by 0.6 to 1.0 Å.", "The crystal's gap in r²SCAN is 4.25 eV, and the vacancy leaves 1.0 empty states in it, about 1.5 eV above the valence band, and 1.0 empty states in it, about 1.9 eV above the valence band. Further empty levels lie down to about 0.2 eV under the conduction band, and its filled levels lie up to about 0.2 eV above the valence band.", "Many real oxides, nitrides and halides trap a hole on one or two anions beside a cation's vacancy, and a functional without exact exchange tends to spread it. So such a vacancy's empty levels may lie much deeper in the gap, and nothing here shows that it is a shallow acceptor.", "A learned potential (PET-OMat) gave DFT its first guess. It also pushed the atoms around this vacancy to look for other minima, and the lowest that it reached in that way led DFT to a higher form. Nine further starting structures for DFT had a new bond or two between the vacancy's anions, or one anion moved into the empty site. Those gave no clearly lower form. Each guess in which two O had paired was also relaxed with spin on them from its first step. That gave the lowest form. Such a search can miss a still lower form. Also relaxed: the same site from a starting structure with bonded anions, 0.25 eV higher (its largest move is O's 2.62 Å, its shortest new contact is O–O at 1.40 Å and its highest filled level lies about 1.2 eV above the valence band); the same site from a starting structure with an anion in the empty site, 0.39 eV higher (its largest move is O's 1.94 Å, its shortest new contact is O–O at 1.42 Å and its highest filled level lies about 1.1 eV above the valence band); the same site from a pushed guess, 0.42 eV higher (its largest move is O's 1.59 Å, its shortest new contact is O–O at 1.32 Å and its highest filled level lies about 1.0 eV above the valence band); the same site from its first guess, 1.04 eV higher; the same site from a starting structure with bonded anions, 1.26 eV higher; the same site from a starting structure with bonded anions, 1.45 eV higher; the same site from a starting structure with bonded anions, 2.85 eV higher; the same site from a starting structure with bonded anions, 3.02 eV higher; the same site from a starting structure with an anion in the empty site, 3.11 eV higher. Part of that comparison is only on the relaxation's coarser k-points."]}, "run_times": {"this_property": ["The learned potential PET-OMat, relaxations of a supercell with a vacancy (87 atoms, 1 defect position): 3.8 min on 16 vCPUs (Intel Xeon).", "r²SCAN relaxation in a fixed cell, 13 runs (87 atoms, 9 k-points): from 38 s to 3.4 min (both of those: 13 steps) on 16 vCPUs, summing to 28 min.", "r²SCAN single point, 26 runs (87 atoms): from 21 s to 1.9 min (both of those: 9 k-points, spin-polarised) on 16 vCPUs, summing to 25 min.", "r²SCAN single point, 2 runs (22 atoms): 9 s (36 k-points) and 14 s (72 k-points) on 4 vCPUs (Intel Xeon 6975P-C).", "r²SCAN relaxation in a fixed cell, 3 runs (9 k-points): from 51 s (88 atoms, 9 steps) to 4.7 min (87 atoms, spin-polarised, 8 steps) on 16 vCPUs (Intel Xeon), summing to 8.6 min.", "r²SCAN single point, 3 runs (87 atoms, 9 k-points, spin-polarised): 4.8 to 13 min each on 4 vCPUs (Intel Xeon), summing to 25 min.", "r²SCAN single point (87 atoms, 18 k-points, spin-polarised): 7.0 min on 16 vCPUs (Intel Xeon).", "r²SCAN single point, 2 runs (87 atoms, 9 k-points, spin-polarised): 23 to 26 min each on 4 vCPUs (Intel Xeon).", "Together these used 24 vCPU-hours.", "Its runs, timed or not, include those on the perfect crystal, but not any shared ones behind its element's energy."]}}